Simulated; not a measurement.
{"formula": "Bi2GeS4", "space_group": "Pnma", "property": "surface energy and band edges", "of": {"face": "(0 0 1)", "termination": "2 S, with Ge at 0.52 Å beneath it as cut"}, "method": {"name": "r²SCAN+rVV10 on a slab, with HSE06 for the band edges that are marked so", "program": "dft", "known_error": "In our tests on ten faces, ionisation energies were on average 0.4 eV off in HSE06 and 0.8 in r²SCAN, and up to 1.1 and 1.7 too low (MgO), and seven faces' affinities 0.3 and 0.4 eV off on average, and up to 0.9 and 1.2; the surface energy is untested."}, "notes": ["The cut breaks 8.5 Ge–S (2.57 Å) and 4.3 Bi–S (2.82 Å) bonds per nm², for the two new faces together.", "The slab is bare and stoichiometric. A learned potential (PET-OMat) chose its cut and starting positions, from which r²SCAN+rVV10 relaxed it, with its middle held. A reconstruction may have been missed.", "The remaining notes are on the crystal's structure and ground state.", "Without spin–orbit coupling, the gap in r²SCAN+rVV10 of a compound of Pb, Bi or Po can be far wider than the real one, as it is in PbTe and Bi₂Te₃.", "With spin–orbit coupling a gap in r²SCAN+rVV10 is usually too narrow, so it needn't be nearer the real one than the gap without."], "caution": "The crystal's structure or ground state is in some doubt; see the notes after the results.", "values": {"surface_energy_J_per_m2": 0.43, "ionisation_energy_eV": 6.15, "electron_affinity_eV": 5.08, "ionisation_energy_hse06_eV": 6.35, "electron_affinity_hse06_eV": 4.97, "gap_at_face_eV": 1.07, "tensile_surface_stress_averaged_over_directions_N_per_m": 0.5, "outer_atoms_move_out_from_slab_middle_A": {"S": -0.22}}, "structure": {"cell": {"a": 11.921, "b": 3.934, "c": 14.656}, "sites": [["Bi", "4c", 0.0642, 0.25, 0.1026], ["Bi", "4c", 0.0893, 0.25, 0.5978], ["Ge", "4c", 0.2247, 0.25, 0.8226], ["S", "4c", 0.0309, 0.25, 0.7844], ["S", "4c", 0.0602, 0.25, 0.408], ["S", "4c", 0.2569, 0.25, 0.2104], ["S", "4c", 0.3509, 0.25, 0.4867]], "relaxed_in": "r²SCAN+rVV10", "starting_structure": "a guess, made by putting other elements into another crystal's structure, and relaxing or resizing it with learned potentials", "slab": {"atoms": 56, "thickness_A": 29.3, "surface_cell": {"a": 3.93, "b": 11.92, "gamma": 90.0}}}, "ground_state": {"method": "r²SCAN+rVV10", "program": "dft", "energy_above_hull_meV_per_atom": 60, "magnetic_order": "none"}, "notes_on_the_results": {"notes": ["The values leave out spin–orbit coupling, which takes the crystal's gap from 1.07 to 0.71 eV, and can move both band edges.", "The remaining notes are on the crystal's structure and ground state.", "The ground state's band edges weren't searched for again with spin–orbit coupling, so its gap with that may be too wide."]}, "run_times": {"this_property": ["The learned potential PET-OMat, first guess at the structure, which DFT may not use (28 atoms): 10 s on 4 vCPUs (Intel Xeon).", "The learned potential PET-OMat, screening and relaxations of candidate slabs, 3 runs (at most 128 atoms): from 63 s (1 face) to 9.9 min (14 faces) on 16 vCPUs (AMD EPYC), summing to 13 min.", "r²SCAN+rVV10 relaxation in a fixed cell, 6 runs (cell with vacuum): from 31 s (28 atoms, 10 k-points, 7 steps) to 3.7 min (140 atoms, 4 k-points, 8 steps) on 16 vCPUs (AMD EPYC), summing to 9.4 min.", "r²SCAN+rVV10 single point, 8 runs: from 14 s (28 atoms, 28 k-points) to 92 s (140 atoms, 4 k-points, cell with vacuum) on 16 vCPUs (AMD EPYC), summing to 4.8 min.", "r²SCAN+rVV10 single point, 4 runs (28 atoms): from 29 s (24 k-points) to 61 s (10 k-points, cell with vacuum) on 4 vCPUs, summing to 2.8 min.", "r²SCAN+rVV10 single point with band energies, 4 runs: from 13 s (28 atoms, 24 k-points, bands at 1 k-point) to 3.5 min (140 atoms, 4 k-points, bands at 12 k-points, cell with vacuum) on 16 vCPUs (AMD EPYC), summing to 6.3 min.", "r²SCAN+rVV10 single point with band energies (28 atoms, 12 k-points, bands at 1 k-point): 21 s on 4 vCPUs (AMD EPYC).", "HSE06 single point with band energies (28 atoms, 12 k-points, bands at 8 k-points): 41 s on 32 vCPUs (AMD EPYC).", "HSE06 single point, 3 runs (cell with vacuum): from 70 s (28 atoms, 8 k-points) to 3.2 min (84 atoms, 2 k-points) on 16 vCPUs (AMD EPYC), summing to 6.0 min.", "Together these used 11 vCPU-hours.", "These runs were for 3 cuts of its faces together."]}}